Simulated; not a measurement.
{"formula": "Ca3AlP3", "space_group": "P2_1/c", "property": "band gap under pressure", "method": {"name": "r²SCAN, from cells of slightly less and more volume with the shape and atoms relaxed, at 0 K", "program": "dft", "known_error": "In our tests of r²SCAN on nine mostly stiff crystals without moments, the gap's dE/d ln V was on average 1.0 eV from the measured one and its dE/dP 7 meV per GPa, though a soft crystal's error per GPa can be many times that."}, "notes": ["The remaining notes are on the crystal's structure and ground state.", "The gap in r²SCAN is typically 20 to 30% too narrow, by our tests."], "caution": "The crystal's structure or ground state is in some doubt; see the notes after the results.", "structure": {"cell": {"a": 8.086, "b": 7.235, "c": 11.306, "beta": 99.04}, "sites": [["Ca", "4e", 0.0941, 0.2377, 0.081], ["Ca", "4e", 0.2127, 0.7404, 0.2189], ["Ca", "4e", 0.4021, 0.1815, 0.8817], ["Al", "4e", 0.3194, 0.5814, 0.9615], ["P", "4e", 0.1047, 0.0745, 0.3385], ["P", "4e", 0.2483, 0.6093, 0.4899], ["P", "4e", 0.4324, 0.0702, 0.641]], "relaxed_in": "r²SCAN", "starting_structure": "a calculated one from the Alexandria database"}, "values": {"gap_slope_with_pressure_meV_per_GPa": -49.4, "gap_slope_with_log_volume_eV": 2.68, "least_direct_gap_slope_with_log_volume_eV": 2.68, "hydrostatic_bulk_modulus_GPa": 54.2}, "ground_state": {"method": "r²SCAN", "program": "dft", "energy_above_hull_meV_per_atom": 12, "band_gap_eV": 1.82, "magnetic_order": "none"}, "notes_on_the_results": {"notes": ["With 2% less and more volume (steps of 0.02 in ln V), and the shape and atoms relaxed, the pressure changes by +1.13 and −1.04 GPa, which is a bulk modulus of 54.2 GPa. Each 1% of volume changes a by 0.35%, b by 0.33% and c by 0.31%, and the angles too.", "The r²SCAN gap changes by −53 meV when squeezed and by +54 meV when stretched, so dE/d ln V is 2.68 eV and dE/dP is −49.4 meV per GPa.", "The gap stays direct, so the least direct gap has nearly the same slope.", "The remaining notes are on the crystal's structure and ground state.", "The crystal lies 12 meV per atom above another structure of this formula, one built by analogy with a form of Ca₃InP₃, in space group Pnma."]}, "run_times": {"this_property": ["r²SCAN relaxation in a fixed cell, 7 runs (28 atoms, 60 k-points): from 26 s to 64 s (both of those: 5 steps) on 16 vCPUs, summing to 5.4 min.", "r²SCAN single point with band energies, 3 runs (28 atoms, 18 k-points, bands at 38 k-points): 12 to 25 s each on 16 vCPUs (Intel Xeon), summing to 60 s.", "Together these used 1.7 vCPU-hours."]}}